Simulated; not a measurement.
{"formula": "PbUO4", "space_group": "C2/c", "property": "relaxed structure and formation energy", "method": {"name": "r²SCAN", "program": "dft", "known_error": "On compounds of Pa to Cm in our tests, with or without rVV10, it missed over 50 measured formation enthalpies by 0.07 to 0.08 eV per atom and 147 volumes by 2.2% on average. Its competing phases and elements may have used any of our builds. Put on one zero, their energies agreed within 0.13 meV per atom in nine of ten, but about one magnetic run in fifty ended in another state."}, "notes": ["A learned potential took the relaxation's first steps, and DFT finished it. No distortion of lower symmetry was looked for, except any that an order of spins or orbitals brings, so the crystal may be unstable against one.", "The values with spin–orbit coupling rest on a further run, with no atom moved. All the others leave it out. With Pa to Cm we haven't tested the coupling's effect on the formation energy against measurement, and it can differ much between functionals and between programs.", "The hull is built from a list of measured and predicted phases of these elements, in the same method. Most of those were relaxed by a learned potential and then loosely by DFT, which in a few left the potential's cell as it was.", "In our tests the cohesive energies of Th to Cm missed by up to 1 eV per atom.", "Without spin–orbit coupling, which lowers free atoms of Tl, Pb, Bi and Po, the cohesive energy is too high.", "A label such as O1 counts that element's sites, in the structure's order.", "The formation energy is relative to fcc Pb, α-U and O₂ molecules.", "Uranium has no stable isotope, so this crystal is radioactive.", "Where empty 5f levels set the gap, that in r²SCAN can be far narrower than a hybrid functional's, and we haven't tested it against measurement.", "With spin–orbit coupling a gap in r²SCAN is usually too narrow, so it needn't be nearer the real one than the gap without."], "values": {"formation_energy_eV_per_atom": -2.671, "energy_above_hull_meV_per_atom": 0, "cohesive_energy_eV_per_atom": 5.95, "band_gap_eV": 2.21, "gap_is_direct": true, "least_direct_gap_eV": 2.21, "density_g_per_cm3": 8.71, "volume_Å3_per_atom": 16.18, "magnetic_order": "none", "formation_energy_with_spin_orbit_eV_per_atom": -2.659, "band_gap_with_spin_orbit_eV": 1.87, "least_direct_gap_with_spin_orbit_eV": 1.87, "dimensions_of_bonding": 3, "is_polar": false, "nearest_neighbours_Å": {"U–O": 2.0, "Pb–O": 2.31}, "neighbours": {"Pb": "6 O (2 at 2.31, 2 at 2.53 and 2 at 2.97 Å) [2 more O at 3.34 Å]", "U": "6 O (2 at 2.00, 2 at 2.05 and 2 at 2.23 Å) [UO₆ octahedron, uneven bonds, angles 86 to 94°]", "O1": "1 U at 2.00 Å and 2 Pb at 2.31 and 2.53 Å", "O2": "2 U at 2.05 and 2.23 Å (139° apart) and 1 Pb at 2.97 Å"}, "shortest_distances_of_other_pairs_Å": {"Pb–U": 3.79, "Pb–Pb": 3.89}, "lowest_mixture_of_other_formulas": [{"formula": "Pb3UO6", "space_group": "Pnma", "share_of_atoms": 0.556, "formation_energy_eV_per_atom": -2.119, "structure_is_from": "the Materials Project"}, {"formula": "UO3", "space_group": "I4/mmm", "share_of_atoms": 0.444, "formation_energy_eV_per_atom": -3.24, "structure_is_from": "our own calculations"}], "energy_above_that_mixture_meV_per_atom": -54}, "structure": {"cell": {"a": 12.541, "b": 5.339, "c": 5.986, "beta": 104.33}, "sites": [["Pb", "4e", 0, 0.2322, 0.25], ["U", "4c", 0.25, 0.25, 0], ["O", "8f", 0.1033, 0.0868, 0.9599], ["O", "8f", 0.192, 0.5197, 0.1824]], "relaxed_in": "r²SCAN", "before_relaxation": {"source": "a guess, made by putting other elements into another crystal's structure, and relaxing or resizing it with learned potentials", "space_group": "C2/c", "cell": {"a": 12.569, "b": 5.345, "c": 6.019, "beta": 101.34}, "sites": [["Pb", "4e", 0, 0.2286, 0.25], ["U", "4c", 0.25, 0.25, 0], ["O", "8f", 0.1042, 0.0869, 0.9522], ["O", "8f", 0.1932, 0.4857, 0.218]]}}, "notes_on_the_results": {"notes": ["Through its 6 O, Pb shares edges with 2 Pb and 2 U, and corners with 4 U. Through its 6 O, U shares edges with 2 Pb, and corners with 4 Pb and 4 U (U–O–U 139°).", "Another structure of this formula, one from the Materials Project in space group Pbcm, is level with the crystal, and its volume is about 5% smaller.", "No moments survive from a start with parallel spins.", "The band gap is direct, at the zone-boundary point k = (0.5, 0.5, −0.5). The conduction bands are as low at the zone-boundary point k = (1, 0, 0), to within 0.01 eV. Here k is in the reciprocal axes of the conventional cell."]}, "run_times": {"relaxation_and_ground_state": ["The learned potential PET-OMat, first guess at the structure, which DFT may not use (12 atoms): 11 s on 4 vCPUs (AMD EPYC).", "r²SCAN single point, 3 runs (12 atoms): from 14 s (36 k-points) to 35 s (243 k-points) on 4 vCPUs (Intel Xeon), summing to 74 s.", "r²SCAN relaxation (12 atoms, 50 k-points, 11 steps): 1.7 min on 4 vCPUs (Intel Xeon).", "r²SCAN single point with band energies (12 atoms, 48 k-points, bands at 110 k-points): 8 s on 16 vCPUs (Intel Xeon).", "r²SCAN single point with band energies, 2 runs (12 atoms, 48 k-points): 19 s (bands at 29 k-points) and 29 s (bands at 30 k-points) on 4 vCPUs (Intel Xeon).", "r²SCAN+SOC single point with band energies, 2 runs (12 atoms, 36 k-points): 21 s (bands at 11 k-points) and 23 s (with a search for the band edges over many further k-points) on 16 vCPUs (Intel Xeon).", "Together these used 30 vCPU-minutes."]}}